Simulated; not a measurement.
{"formula": "Li3Cu2O4", "space_group": "C2/m", "property": "magnetic moments under pressure", "method": {"name": "r²SCAN, from cells of slightly less and more volume with the shape and atoms relaxed, at 0 K", "program": "dft", "known_error": "In our tests of r²SCAN on three strongly magnetic metals, the net moment's fall with pressure was within 12% of the measured one in two of them, but three times too small in YFe₂, and in 29 crystals whose d ln m/d ln V was 1 or more, another meta-GGA found no magnetic order in half, and typically differed by a factor of two in the rest."}, "notes": ["The remaining notes are on the crystal's structure and ground state.", "Without a U, r²SCAN can turn an insulating oxide or halide with moments into a metal.", "r²SCAN can give a metal moments that are too large, or that the real one lacks, and can choose the wrong order."], "caution": "The crystal's structure or ground state is in some doubt; see the notes after the results.", "values": {"log_moment_slope_with_log_volume": 0.07, "hydrostatic_bulk_modulus_GPa": 44.4}, "structure": {"cell": {"a": 9.961, "b": 2.754, "c": 7.176, "beta": 117.81}, "sites": [["Li", "2a", 0, 0, 0], ["Li", "4i", 0.3587, 0, 0.629], ["Cu", "4i", 0.155, 0, 0.7663], ["O", "4i", 0.2588, 0, 0.322], ["O", "4i", 0.4382, 0, 0.1578]], "relaxed_in": "r²SCAN", "starting_structure": "a measured one from the Crystallography Open Database"}, "ground_state": {"method": "r²SCAN", "program": "dft", "energy_above_hull_meV_per_atom": 8, "magnetic_order": "ferromagnetic", "kind_of_order_is_decided_in_this_method": false}, "notes_on_the_results": {"notes": ["With 2% less and more volume (steps of 0.02 in ln V), and the shape and atoms relaxed, in the same magnetic order, the pressure changes by +1.05 and −0.73 GPa, which is a bulk modulus of 44.4 GPa. Each 1% of volume changes a by 0.38%, b by −0.01% and c by 0.19%, and the angles too.", "The integral of the spin density's size, which is 0.13 μB per atom, changes by −0.15% when squeezed and by +0.15% when stretched, so d ln m/d ln V is 0.07. The net moment doesn't change.", "The remaining notes are on the crystal's structure and ground state.", "Learned potentials relaxed some other structures of this formula and put them higher, and DFT didn't calculate them, so one may still be lower.", "The magnetic order is undecided, since the lowest states are too close to rank with confidence."]}, "run_times": {"this_property": ["r²SCAN relaxation in a fixed cell, 7 runs (9 atoms, 960 k-points, spin-polarised): from 22 s (2 steps) to 48 s (5 steps) on 16 vCPUs (AMD EPYC), summing to 4.0 min."]}}